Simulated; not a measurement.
{"formula": "Ca2CuZn2P3", "space_group": "P6_3/mmc", "property": "point defect", "of": {"defect": "Ca vacancy"}, "method": {"name": "r²SCAN supercell at one k-point, searched from several starting structures in PBEsol, corrected for its size, and set against HSE06's band edges", "program": "VASP 6.6.1, with our DFT code for the band edges and the permittivity, and pydefect 0.10.1 for the correction", "known_error": "This sort of defect wasn't checked systematically, but donors' levels deeper than 0.1 eV were 0.4 eV from measured ones on average, and anion vacancies' 0.6 eV; formation energies were 0.5 eV off for Schottky and Frenkel pairs, nearly all in halides, and a like calculation of neutral oxygen vacancies was 0.8 eV off."}, "notes": ["Charges from +2 to −2 were calculated, in a supercell of 112 atoms whose images lie 10.6 Å apart. There, at one mean-value k-point, away from Γ, VASP relaxed 19 defect structures with PBEsol, and then, with r²SCAN, the best at each charge that the defect held. A relaxation stops, often at its first step in the second functional, once it is predicted to gain under 4 meV more in the first or 8 meV in the second, and that gain is counted. One that runs out of steps may have up to 50 meV left. The size correction (after Kumagai and Oba) uses a static permittivity of 16 to 20 by axis.", "At a charge of 0 or above, the vacancy's holes can bond the anions around it in many ways. So further starting structures brought those anions together, or moved one towards the empty site. The most promising new structures, if any, were also relaxed in r²SCAN, and count where it finds them clearly lower. A still lower one isn't ruled out."], "caution": "Some of these results are doubtful; see the notes after them.", "structure": {"cell": {"a": 4.015, "c": 21.465}, "sites": [["Ca", "4e", 0, 0, 0.1586], ["Cu", "2c", "1/3", "2/3", 0.25], ["Zn", "4f", "1/3", "2/3", 0.5424], ["P", "2d", "1/3", "2/3", 0.75], ["P", "4f", "1/3", "2/3", 0.0749]], "relaxed_in": "r²SCAN", "starting_structure": "a measured one from the Crystallography Open Database"}, "values": {"host_band_gap_eV": 0.88, "stable_charges": [-1, -2], "further_charges_may_be_stable": true, "transition_levels": [{"charges": "-1/-2", "above_valence_band_eV": null, "below_conduction_band_eV": null}], "formation_energy_with_fermi_level_at_valence_band_top_eV": {"-1": null, "-2": 1.08}, "formation_energy_with_fermi_level_in_mid_gap_eV": 0.2, "growth_for_these_energies": {"favours_the_defect": "most", "chemical_potentials_from_elements_at_0_K_eV": {"Ca": -2.67}, "in_equilibrium_with": ["solid CaZn₂P₂ from the Materials Project", "solid CaCu₄P₂ from the Materials Project", "solid Ca₂Cu₃P₄ from OQMD"]}, "opposite_growth": {"chemical_potentials_from_elements_at_0_K_eV": {"Ca": -1.65}, "in_equilibrium_with": ["solid Ca₃Cu₂Zn₂P₄ from the Materials Project", "solid Cu₅Zn₈ from the Materials Project", "solid Ca₂ZnP₂ (structure by analogy)"], "adds_to_formation_energy_eV": 1.02}}, "ground_state": {"method": "r²SCAN", "program": "our DFT code", "energy_above_hull_meV_per_atom": 0, "magnetic_order": "none"}, "notes_on_the_results": {"notes": ["Aligned by the mean electrostatic potential, HSE06's valence-band top lies 0.30 eV below r²SCAN's, and its conduction-band bottom 0.14 eV above r²SCAN's, whose gap is 0.44 eV with the supercell's settings. Unless it is said below, a deep level stays put while those edges move, so its depth changes by that edge's shift.", "The level (−1/−2) isn't settled: at a charge of −1, not every starting structure settled in the search for a distortion that traps its hole. It isn't known whether the defect can turn positive.", "At a charge of −2, its 6 nearest P (at first 2.93 to 3.04 Å away) move about 0.05 Å outwards, its 3 nearest Cu (at first 3.04 Å away) move about 0.05 Å inwards, and its 3 nearest Zn (at first 3.40 Å away) move about 0.1 Å inwards.", "These further numbers aren't settled. By r²SCAN's own states, at 0, −1 and −2, (0/−1) lies 0.41 eV inside the valence band, and (−1/−2) lies 0.09 eV inside the valence band. A carrier in a wide orbital is counted from its band edge there, and moves with it from r²SCAN to HSE06. The energy of so spread a hole depends on the cell. At its one k-point, the perfect crystal's highest filled level lies 0.44 eV below the valence-band top.", "Whether a charge more positive than −1 is stable isn't known, since that turns on an energy that this method can't give.", "These numbers aren't settled, and are only for information. With the Fermi level at the valence-band top, the formation energy came out at 1.00 eV or less at a charge of 0 and 1.02 eV or less at −1. A bound isn't a run's energy, but that of the next charge with a weakly bound carrier added.", "With the Fermi level less than 0.34 eV below the conduction-band bottom its energy is below zero, so it would form until it had pushed the Fermi level back.", "The remaining notes are on the crystal's structure and ground state.", "In r²SCAN, a gap as narrow as this crystal's is often half the real one, or less."]}, "run_times": {"this_property": ["Our DFT code, r²SCAN single point (16 atoms, 72 k-points): 12 s on 4 vCPUs (AMD EPYC).", "Our DFT code, HSE06 single point with band energies (16 atoms, 98 k-points, bands at 1 k-point): 2.2 min on 16 vCPUs (AMD EPYC).", "Our DFT code, r²SCAN single point with band energies (16 atoms, 98 k-points, bands at 4 k-points): 12 s on 4 vCPUs (AMD EPYC).", "Our DFT code, r²SCAN DFPT Γ-point phonons, permittivity and Born charges with their ground state (16 atoms, 162 k-points, further k-points of its own for the field's response): 1.8 min on 16 vCPUs (AMD EPYC).", "pydefect, finite-size charge corrections, 15 runs: 2 to 5 s each on 4 vCPUs, summing to 39 s.", "Its runs, timed or not, include those on the perfect crystal, and any on an element, but not those behind its hull of competing phases."]}}